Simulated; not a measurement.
{"formula": "SrCaCuTe3", "space_group": "Cmcm", "property": "electric field gradients and quadrupole couplings", "method": {"name": "r²SCAN+rVV10", "program": "dft", "known_error": "In our tests on 74 crystals, 83 quadrupole couplings of various elements lay typically 10% from the measured ones, and within 25% four times in five, though small ones can be far off."}, "notes": ["The gradients are for atoms at rest. Vzz is the tensor's principal value of largest size. A coupling is the size of eQVzz/h, for the isotope's tabulated quadrupole moment Q (Stone, IAEA, INDC(NDS)-0833, 2021). A site's number counts its element's sites in the structure's order.", "Spin–orbit coupling is left out, which can move the gradients at and beside Te. In our tests it moved some heavy elements' by next to nothing, and Bi's in Bi₂Se₃ by over half."], "caution": "Some of these results are doubtful; see the notes after them.", "structure": {"cell": {"a": 4.348, "b": 14.057, "c": 11.695}, "sites": [["Sr", "4c", 0, 0.2489, 0.25], ["Ca", "4a", 0, 0, 0], ["Cu", "4c", 0, 0.5351, 0.25], ["Te", "4c", 0, 0.9315, 0.25], ["Te", "8f", 0, 0.3514, 0.5715]], "relaxed_in": "r²SCAN+rVV10", "starting_structure": "a calculated one from the Alexandria database"}, "values": {"sites": {"Sr": {"Vzz_1e21_V_per_m2": -2.56, "asymmetry": 0.36, "isotope": "87Sr", "quadrupole_coupling_size_MHz": 18.9, "highest_NQR_line_MHz": 3.11}, "Ca": {"Vzz_1e21_V_per_m2": -0.28, "asymmetry": 0.21, "isotope": "43Ca", "quadrupole_coupling_size_MHz": 0.278, "highest_NQR_line_MHz": 0.059}, "Cu": {"Vzz_1e21_V_per_m2": -0.47, "asymmetry": 0.76, "Vzz_axis": "along c", "isotope": "63Cu", "quadrupole_coupling_size_MHz": 2.5, "highest_NQR_line_MHz": 1.37}, "Te1": {"Vzz_1e21_V_per_m2": 15.1, "asymmetry": 0.92}, "Te2": {"Vzz_1e21_V_per_m2": 24.7, "asymmetry": 0.09}}}, "ground_state": {"method": "r²SCAN+rVV10", "program": "dft", "energy_above_hull_meV_per_atom": 101, "magnetic_order": "none"}, "notes_on_the_results": {"notes": ["At Cu, a coarser mesh of k-points changes the gradient by 5%.", "By Löwdin's projections, Cu's d orbitals hold 9.74 electrons, and dxy + dx²−y² − (dxz + dyz)/2 − dz² is 0.00, with z along the axis of Vzz. These counts move charge from anions to cations, so they compare only between sites with like neighbours, and to about 0.03 electron. A positive imbalance makes Vzz more positive, but uneven p orbitals, which aren't counted, often outweigh it.", "At Sr, Ca, Te1 and Te2, a coarser mesh of k-points may change the gradient by up to a quarter, or by 0.04 × 10²¹ V/m² where it is small.", "Where the asymmetry is near 1, Vzz's sign and axis say little."]}, "run_times": {"this_property": ["r²SCAN+rVV10 single point with electric field gradients, 2 runs (12 atoms): 23 s (288 k-points) and 29 s (576 k-points) on 16 vCPUs (Intel Xeon).", "r²SCAN+rVV10 single point (12 atoms, 288 k-points): 64 s on 16 vCPUs (Intel Xeon).", "Together these used 31 vCPU-minutes."]}}